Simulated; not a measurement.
{"formula": "Li4GeO4", "space_group": "Cmcm", "property": "point defect", "of": {"defect": "Li on Ge's site"}, "method": {"name": "DD-RSH-CAM supercell at one k-point, with the atoms held where r²SCAN left them after a search in PBEsol, and corrected for its size", "program": "VASP 6.6.1, with our DFT code for the band gap and the permittivities, and pydefect 0.10.1 for the correction"}, "notes": ["Charges from +3 to −3 were calculated, in a supercell of 72 atoms whose images lie 9.5 Å apart. There, at one mean-value k-point, away from Γ, VASP relaxed 33 defect structures with PBEsol, and then, with r²SCAN, the best at each charge that the defect held. A relaxation stops, often at its first step in the second functional, once it is predicted to gain under 4 meV more in the first or 8 meV in the second, and that gain is counted. One that runs out of steps may have up to 50 meV left. The size correction (after Kumagai and Oba) uses a static permittivity of 6.5 to 7.4 by axis.", "Each charge's spin was chosen at a k-point that splits degenerate levels, and in PBEsol unless another came close there, so a higher one may be the true one. Only the nearest neighbours are listed, so longer bonds may be left out.", "In our tests on nine oxides of Zn, Cd or main-group metals, DD-RSH-CAM's gap was always wider than the measured one, by 0.7 eV on average. So this gap may be too wide, and levels may lie nearer one edge or both than is given.", "The remaining notes are on the crystal's structure and ground state.", "The gap in r²SCAN is typically 20 to 30% too narrow, by our tests."], "caution": "Some of these results are doubtful; see the notes after them.", "values": {"host_band_gap_eV": 8.66, "stable_charges": null, "transition_levels": [{"charges": "+3/+2", "above_valence_band_eV": null, "below_conduction_band_eV": null}, {"charges": "+2/0", "above_valence_band_eV": null, "below_conduction_band_eV": null}, {"charges": "0/-1", "above_valence_band_eV": null, "below_conduction_band_eV": null}, {"charges": "-1/-2", "above_valence_band_eV": null, "below_conduction_band_eV": null}, {"charges": "-2/-3", "above_valence_band_eV": 6.26, "below_conduction_band_eV": 2.39}]}, "structure": {"cell": {"a": 7.754, "b": 7.307, "c": 6.038}, "sites": [["Li", "8e", 0.1612, 0, 0], ["Li", "8g", 0.1474, 0.2721, 0.25], ["Ge", "4c", 0, 0.6601, 0.25], ["O", "8f", 0, 0.2042, 0.5067], ["O", "8g", 0.1951, 0.5366, 0.25]], "relaxed_in": "r²SCAN", "starting_structure": "a measured one from the Crystallography Open Database"}, "ground_state": {"method": "r²SCAN", "program": "our DFT code", "energy_above_hull_meV_per_atom": 0, "magnetic_order": "none"}, "notes_on_the_results": {"notes": ["VASP then ran DD-RSH-CAM on eight of the defect's structures and on the perfect cell, with the atoms held. Those are the states that were stable in r²SCAN or might become so, and the hybrid hasn't tested any other charge. The valence-band top is the perfect cell's highest level, moved by r²SCAN's step from its k-point to the true top, and the gap of 8.7 eV is DD-RSH-CAM's by our DFT code. DD-RSH-CAM's share of exact exchange falls from 100% at short range to 36% at long range, which is the inverse of the crystal's electronic permittivity, and is half way between at 0.3 Å.", "The study in r²SCAN has these doubts. At a charge of −1 the second hole comes out 2.20 eV less deep than the first, but from plain r²SCAN, which tends to spread such carriers. So that charge may well lie lower, and its energy and levels aren't settled. The closed shell at a charge of +1 came out unstable beside a stable open one, from whose structure it wasn't started. So a lower form or spin of it may have been missed, and its energy and levels aren't settled. That charge may be the lowest in mid-gap, so the energy there isn't settled. By this method a hole also traps itself in the perfect crystal, by 0.81 eV, so no more than the rest of its depth binds it to the defect. Whether a charge more positive than −1 is stable isn't known, since that turns on an energy that this method can't give. The hybrid ran only on its structures, so a level beside a charge of +1 and −1 isn't settled here either.", "As the Fermi level rises through the gap, the defect's charge seems to go from +3 to +2, then 0, then −1, then −2, then −3. (+3/+2) isn't settled, and came out 1.11 eV above the valence-band top and 7.55 eV below the conduction-band bottom. (+2/0) isn't settled, and came out 3.13 eV above the valence-band top and 5.52 eV below the conduction-band bottom. It takes more than one electron at once (negative U), and there the charge +1 lies 1.87 eV higher. (0/−1) isn't settled, and came out 4.42 eV above the valence-band top and 4.24 eV below the conduction-band bottom. (−1/−2) isn't settled, and came out 4.53 eV above the valence-band top and 4.13 eV below the conduction-band bottom. (−2/−3) lies 6.26 eV above the valence-band top and 2.39 eV below the conduction-band bottom.", "Counting from the valence-band top, the study from r²SCAN's energies, in HSE06's gap of 6.2 eV, has (+2/0) at 1.21 eV; (0/−1) at 2.15 eV; (−1/−2) unsettled at 2.72 eV; (−2/−3) at 4.92 eV. That puts (+2/0) 4.98 eV, (0/−1) 4.04 eV and (−2/−3) 1.27 eV below HSE06's conduction-band bottom. That study's energy at a charge of −2 isn't plain r²SCAN's, whose self-interaction tends to spread a carrier. The trapped hole's energy is taken from its orbital, as calculated in the same structure without that carrier. Not all of that study's levels are settled.", "At a charge of −3, it has 4 O at 1.95 Å, where Ge had 4 O at 1.77 Å. At a charge of −2, with one unpaired electron and 88% of the atoms' spin on one O, it has 3 O at 1.86 Å, where Ge had 4 O at 1.77 Å (of which 1 O is now 2.33 Å away), and lies 0.4 Å off the site. At a charge of −1, with two unpaired electrons and 76% of the atoms' spin on two O, it has 4 O at 1.84 to 1.94 Å, where Ge had 4 O at 1.77 Å. At a charge of 0, with three unpaired electrons and 93% of the atoms' spin on four O, it has 4 O at 1.83 to 1.89 Å, where Ge had 4 O at 1.77 Å. At a charge of +2, with one unpaired electron and 87% of the atoms' spin on one O, it has 4 O at 1.78 to 2.11 Å and 1 Li at 2.09 Å, where Ge had 4 O at 1.77 Å (of which 1 O is now 2.82 Å away), and lies 1.9 Å off the site, and one O atom has moved 1.9 Å towards the defect's site, and two O have formed a bond of 1.41 Å.", "At a charge of +2, DD-RSH-CAM leaves a force of 1.5 eV/Å, net of any in the perfect cell, on an atom, so that state might gain up to some tenths of an eV by relaxing. With self-interaction taken out, the study in r²SCAN traps a hole 4.92 eV from the valence-band top, at a charge of −2. Methods can differ by half an eV or more on such a carrier, even on one structure.", "The remaining notes are on the crystal's structure and ground state.", "Learned potentials relaxed some other structures of this formula and put them higher, and DFT didn't calculate them, so one may still be lower."], "on_the_method": {"known_error": "This sort of defect wasn't checked systematically, but donors' levels deeper than 0.1 eV were 0.4 eV from measured ones on average, and anion vacancies' 0.2 eV."}}, "run_times": {"this_property": ["Our DFT code, r²SCAN DFPT permittivity and Born charges with their ground state (18 atoms, 60 k-points, further k-points of its own for the field's response): 8 s on 16 vCPUs (AMD EPYC).", "Our DFT code, RPA@r²SCAN dielectric matrix at one q-point with its ground state (18 atoms, 4 k-points, 714 empty bands, 150 eV screening cutoff): 14 s on 16 vCPUs (AMD EPYC).", "Our DFT code, DD-RSH-CAM single point (18 atoms, 32 k-points): 26 s on 16 vCPUs (AMD EPYC).", "Our DFT code, r²SCAN single point (18 atoms, 60 k-points): 8 s on 4 vCPUs (Intel Xeon 6975P-C).", "Our DFT code, HSE06 single point (18 atoms, 32 k-points): 9 s on 16 vCPUs (AMD EPYC 9R45).", "Our DFT code, r²SCAN single point with band energies (18 atoms, 108 k-points, bands at 4 k-points): 9 s on 4 vCPUs (Intel Xeon 6975P-C).", "Our DFT code, r²SCAN DFPT Γ-point phonons, permittivity and Born charges with their ground state (18 atoms, 60 k-points, further k-points of its own for the field's response): 24 s on 16 vCPUs (AMD EPYC).", "pydefect, finite-size charge corrections, 48 runs: 2 to 8 s each on 4 vCPUs, summing to 2.3 min.", "Its runs, timed or not, include those on the perfect crystal, and the semilocal search for the defect's structures."]}}